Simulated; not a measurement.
{"formula": "TbIr2Si2", "space_group": "P4/nmm", "property": "Bader charges", "method": {"name": "r²SCAN, with Bader's analysis of the density", "program": "our DFT code", "known_error": "In our tests on ten compounds of lanthanides with 4f in the core, our DFT code's charge on the lanthanide was 0.03 to 0.08 e higher than VASP's, and no other element's differed by more."}, "notes": ["Sites are numbered by element in the order of the structure's list, and are given only where an element's atoms differ by 0.05 e or more.", "A Bader charge is not an oxidation state: in a salt it's usually smaller, and in an alloy it also counts how the atoms share the space.", "Our own script averages the atoms' charges, and gives any maximum of the density on a bond between two like atoms of a non-metal or metalloid to those atoms.", "Electrons between the atoms, as in an electride, count as an atom's unless the density has a maximum there.", "The values leave out spin–orbit coupling.", "The remaining notes are on the crystal's structure and ground state.", "Tb is calculated as trivalent, with its 4f electrons held in the core, so their moment and levels are left out. Its PAW file is pslibrary's, regenerated with an added f projector that was set by agreement with VASP.", "The ground state's values with spin–orbit coupling are our DFT code's without it, plus the changes that VASP finds in r²SCAN, since our DFT code can't add it with our PAW files that hold 4f electrons in the core."], "structure": {"origin_choice": 2, "cell": {"a": 4.114, "c": 9.802}, "sites": [["Tb", "2c", 0.25, 0.25, 0.2543], ["Ir", "2a", 0.75, 0.25, 0], ["Ir", "2c", 0.25, 0.25, 0.6286], ["Si", "2b", 0.75, 0.25, 0.5], ["Si", "2c", 0.25, 0.25, 0.8696]], "relaxed_in": "r²SCAN", "starting_structure": "a calculated one from the Open Quantum Materials Database"}, "values": {"mean_charges_e": {"Tb": 1.72, "Ir": -1.99, "Si": 1.13}, "charges_of_unlike_sites_e": {"Ir1": -1.5, "Ir2": -2.49}, "mean_basin_volumes_Å3": {"Tb": 15.6, "Ir": 23.3, "Si": 10.3}}, "ground_state": {"method": "r²SCAN", "program": "our DFT code", "energy_above_hull_meV_per_atom": 29, "magnetic_order_without_4f_moments": "none"}, "notes_on_the_results": {"notes": ["The remaining notes are on the crystal's structure and ground state.", "The crystal lies 29 meV per atom above another structure of this formula, a measured one (COD 1538571) in space group I4/mmm."]}, "run_times": {"this_property": ["Our DFT code, r²SCAN single point with Bader charges (10 atoms, 576 k-points): 61 s on 4 vCPUs (AMD EPYC)."]}}